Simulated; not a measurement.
{"material": "amorphous Al₀.₉Er₀.₁O₁.₅ on GaN", "family": "amorphous insulators on GaN and silicon carbide", "design": {"channel": "GaN", "host": "Al", "guest": "Er", "share": 0.1, "nitrogen": 0}, "what": "one periodic stack of amorphous Al₀.₉Er₀.₁O₁.₅ and GaN(0001), with two interfaces", "formula": "Al45Er5Ga120H18N120O84", "method": "Quenched from the melt with the learned potential PET-MAD, and partly relaxed in r²SCAN (our DFT code) with the channel's inner planes held. The barriers use this stack's line-up, HSE06 edges for the channel, and dielectric-dependent PBE0 edges for the vibrating glass. The channel is two mirrored halves, whose backs are capped with hydrogen and face each other across a gap.", "check_against_measurements": {"summary": "Barriers for holes were compared with 18 photoemission values from three groups, mostly of simple oxides on GaN. A change of insulator within one group's values was 0.63 eV off, against 1.03 eV for predicting no change, but among the metal oxides alone it was hardly better than predicting no change. Barriers for electrons failed the same check (1.6 eV off, no better than no change), and oxynitrides, the interface's own dipole and the other properties are unchecked.", "properties": {"barrier for holes": {"bar": "missed, with an error in a change of 0.63 eV, where 0.5 was allowed and predicting no change gives 1.03", "least_change_taken_as_resolved": "0.65 eV"}}, "failed": {"barrier for electrons": "an error in a change of 1.63 eV, against a bar of 0.50 and 1.60 for predicting no change"}}, "known_limit": "Against 12 measured cases on GaN and SiC, ten of this method's conduction edges were within about 0.8 eV, as often high as low. MgO's was about 3 eV too low, and that of an oxide of Al and Ti 1.5 eV too high. So a change in the barrier for electrons between insulators was no better than predicting none. Where our DFT code holds a lanthanide's 4f shell in the core, it uses pslibrary's PAW files with an added f projector. That projector was set by agreement with VASP, so a repeat in VASP isn't wholly independent.", "caveats": ["The learned potential treated Er as Y. DFT has Er with its 4f shell in the core, so the edges leave out any 4f levels.", "By our own rule, a cell is partly crystallised if its cations' strongest Bragg peak is over half a perfect crystal's. Glassy ones have 0.15 to 0.4 of it, and some lie between.", "The hybrid's gaps of these glasses can miss those of real films by about 2 eV either way. Silica's is 9.9 eV against a measured 8.9 (Afanas'ev and Stesmans, 2000), and MgO's barriers on GaN are 2.3 eV for holes and 0.1 for electrons, against a measured 1.2 and 2.8 (Supardan and colleagues, 2019)."], "against_photoemission": "This very pair wasn't compared. In the check's Al₂O₃ on GaN, the insulator's conduction edge over the channel's valence edge is 0.13 eV above the median of 3 series of measurements (whose values span 0.8 eV), and the barrier for holes is within 0.1 eV of the median of 2 series of measurements (whose values span 0.8 eV). This design may miss by another amount.", "quench_ps": 13.8, "partly_crystallised": false, "strongest_bragg_peak_of_the_cations": 0.315, "barriers_ev": {"electrons": 3.064, "holes": 0.934}, "r2scan_gap_at_one_k_point_ev": 1.444, "largest_force_left_ev_angstrom": 0.044, "structure_from_learned_potential": {"lattice_angstrom": [[9.567, 5.524, 0.0], [-9.567, 5.524, 0.0], [0.0, 0.0, 46.313]], "sites_fractional": [["Ga", 0.0006, 0.5003, 0.6031], ["Ga", 0.1705, 0.834, 0.6047], ["Ga", 0.0018, 0.0027, 0.6048], ["Ga", 0.1773, 0.3428, 0.6101], ["Ga", 0.3353, 0.6677, 0.6058], ["Ga", 0.3365, 0.1678, 0.6051], ["Ga", 0.5075, 0.5012, 0.6015], ["Ga", 0.6727, 0.8378, 0.6041], ["Ga", 0.5043, 0.0001, 0.6069], ["Ga", 0.6676, 0.3313, 0.6064], ["Ga", 0.836, 0.6664, 0.6033], ["Ga", 0.8387, 0.1682, 0.6057], ["N", 0.1692, 0.6686, 0.591], ["N", 0.3349, 0.0006, 0.5922], ["N", 0.1692, 0.1726, 0.5938], ["N", 0.338, 0.5026, 0.5921], ["N", 0.5026, 0.8325, 0.5924], ["N", 0.5035, 0.3313, 0.5906], ["N", 0.6725, 0.6708, 0.5906], ["N", 0.837, 0.0006, 0.5903], ["N", 0.671, 0.1678, 0.5922], ["N", 0.8319, 0.4983, 0.591], ["N", 0.0039, 0.8352, 0.5918], ["N", 0.0101, 0.3373, 0.5931], ["Ga", 0.1673, 0.6672, 0.5492], ["Ga", 0.3338, 0.0001, 0.5498], ["Ga", 0.1671, 0.1685, 0.5505], ["Ga", 0.3324, 0.4998, 0.5498], ["Ga", 0.5, 0.8333, 0.5499], ["Ga", 0.5009, 0.3324, 0.549], ["Ga", 0.6677, 0.6679, 0.5487], ["Ga", 0.8338, 0.0002, 0.549], ["Ga", 0.6673, 0.1668, 0.5502], ["Ga", 0.8324, 0.499, 0.5491], ["Ga", 0.0008, 0.8339, 0.5494], ["Ga", 0.0019, 0.3331, 0.5503], ["N", 0.0, 0.5, 0.5359], ["N", 0.1667, 0.8333, 0.5359], ["N", 0.0, 0.0, 0.5359], ["N", 0.1667, 0.3333, 0.5359], ["N", 0.3333, 0.6667, 0.5359], ["N", 0.3333, 0.1667, 0.5359], ["N", 0.5, 0.5, 0.5359], ["N", 0.6667, 0.8333, 0.5359], ["N", 0.5, 0.0, 0.5359], ["N", 0.6667, 0.3333, 0.5359], ["N", 0.8333, 0.6667, 0.5359], ["N", 0.8333, 0.1667, 0.5359], ["Ga", 0.0, 0.5, 0.4937], ["Ga", 0.1667, 0.8333, 0.4937], ["Ga", 0.0, 0.0, 0.4937], ["Ga", 0.1667, 0.3333, 0.4937], ["Ga", 0.3333, 0.6667, 0.4937], ["Ga", 0.3333, 0.1667, 0.4937], ["Ga", 0.5, 0.5, 0.4937], ["Ga", 0.6667, 0.8333, 0.4937], ["Ga", 0.5, 0.0, 0.4937], ["Ga", 0.6667, 0.3333, 0.4937], ["Ga", 0.8333, 0.6667, 0.4937], ["Ga", 0.8333, 0.1667, 0.4937], ["N", 0.1667, 0.6667, 0.4798], ["N", 0.3333, 1.0, 0.4798], ["N", 0.1667, 0.1667, 0.4798], ["N", 0.3333, 0.5, 0.4798], ["N", 0.5, 0.8333, 0.4798], ["N", 0.5, 0.3333, 0.4798], ["N", 0.6667, 0.6667, 0.4798], ["N", 0.8333, 1.0, 0.4798], ["N", 0.6667, 0.1667, 0.4798], ["N", 0.8333, 0.5, 0.4798], ["N", 0.0, 0.8333, 0.4798], ["N", 1.0, 0.3333, 0.4798], ["Ga", 0.1667, 0.6667, 0.4376], ["Ga", 0.3333, 1.0, 0.4376], ["Ga", 0.1667, 0.1667, 0.4376], ["Ga", 0.3333, 0.5, 0.4376], ["Ga", 0.5, 0.8333, 0.4376], ["Ga", 0.5, 0.3333, 0.4376], ["Ga", 0.6667, 0.6667, 0.4376], ["Ga", 0.8333, 1.0, 0.4376], ["Ga", 0.6667, 0.1667, 0.4376], ["Ga", 0.8333, 0.5, 0.4376], ["Ga", 0.0, 0.8333, 0.4376], ["Ga", 1.0, 0.3333, 0.4376], ["N", 0.0, 0.5, 0.4238], ["N", 0.1667, 0.8333, 0.4238], ["N", 0.0, 0.0, 0.4238], ["N", 0.1667, 0.3333, 0.4238], ["N", 0.3333, 0.6667, 0.4238], ["N", 0.3333, 0.1667, 0.4238], ["N", 0.5, 0.5, 0.4238], ["N", 0.6667, 0.8333, 0.4238], ["N", 0.5, 0.0, 0.4238], ["N", 0.6667, 0.3333, 0.4238], ["N", 0.8333, 0.6667, 0.4238], ["N", 0.8333, 0.1667, 0.4238], ["Ga", 0.0, 0.5, 0.3815], ["Ga", 0.1667, 0.8333, 0.3815], ["Ga", 0.0, 0.0, 0.3815], ["Ga", 0.1667, 0.3333, 0.3815], ["Ga", 0.3333, 0.6667, 0.3815], ["Ga", 0.3333, 0.1667, 0.3815], ["Ga", 0.5, 0.5, 0.3815], ["Ga", 0.6667, 0.8333, 0.3815], ["Ga", 0.5, 0.0, 0.3815], ["Ga", 0.6667, 0.3333, 0.3815], ["Ga", 0.8333, 0.6667, 0.3815], ["Ga", 0.8333, 0.1667, 0.3815], ["N", 0.1667, 0.6667, 0.3677], ["N", 0.3333, 1.0, 0.3677], ["N", 0.1667, 0.1667, 0.3677], ["N", 0.3333, 0.5, 0.3677], ["N", 0.5, 0.8333, 0.3677], ["N", 0.5, 0.3333, 0.3677], ["N", 0.6667, 0.6667, 0.3677], ["N", 0.8333, 1.0, 0.3677], ["N", 0.6667, 0.1667, 0.3677], ["N", 0.8333, 0.5, 0.3677], ["N", 0.0, 0.8333, 0.3677], ["N", 1.0, 0.3333, 0.3677], ["H", 0.3333, 1.0, 0.3457], ["H", 0.1667, 0.1667, 0.3457], ["H", 0.3333, 0.5, 0.3457], ["H", 0.5, 0.8333, 0.3457], ["H", 0.6667, 0.6667, 0.3457], ["H", 0.6667, 0.1667, 0.3457], ["H", 0.8333, 0.5, 0.3457], ["H", 0.0, 0.8333, 0.3457], ["H", 1.0, 0.3333, 0.3457], ["Ga", 0.0033, 0.5047, 0.9998], ["Ga", 0.1719, 0.8332, 0.0013], ["Ga", 0.0019, 0.0002, 0.998], ["Ga", 0.1683, 0.3316, 0.0065], ["Ga", 0.3329, 0.6666, 0.9981], ["Ga", 0.3372, 0.1663, 0.0023], ["Ga", 0.5055, 0.499, 0.0004], ["Ga", 0.674, 0.8348, 0.0001], ["Ga", 0.507, 0.0042, 0.999], ["Ga", 0.6705, 0.3336, 0.0018], ["Ga", 0.8342, 0.6641, 0.0003], ["Ga", 0.8329, 0.1626, 0.9995], ["N", 0.1702, 0.6658, 0.0147], ["N", 0.3381, 0.0005, 0.0148], ["N", 0.1691, 0.1655, 0.0143], ["N", 0.3371, 0.5006, 0.0127], ["N", 0.5025, 0.8325, 0.0117], ["N", 0.5023, 0.3339, 0.015], ["N", 0.6677, 0.6659, 0.0143], ["N", 0.837, 0.0008, 0.0146], ["N", 0.6711, 0.1674, 0.0146], ["N", 0.8368, 0.4999, 0.0148], ["N", 0.0026, 0.8333, 0.0127], ["N", 0.001, 0.3339, 0.0124], ["Ga", 0.1673, 0.6667, 0.0562], ["Ga", 0.3344, 0.9997, 0.0564], ["Ga", 0.1664, 0.1645, 0.0569], ["Ga", 0.3356, 0.5021, 0.0563], ["Ga", 0.5005, 0.8337, 0.055], ["Ga", 0.5006, 0.3337, 0.0567], ["Ga", 0.6672, 0.667, 0.0562], ["Ga", 0.8339, 0.0, 0.056], ["Ga", 0.6668, 0.1662, 0.0562], ["Ga", 0.8338, 0.5003, 0.0564], ["Ga", 0.0003, 0.8335, 0.0555], ["Ga", 0.998, 0.3333, 0.0562], ["N", 0.0, 0.5, 0.0699], ["N", 0.1667, 0.8333, 0.0699], ["N", 0.0, 0.0, 0.0699], ["N", 0.1667, 0.3333, 0.0699], ["N", 0.3333, 0.6667, 0.0699], ["N", 0.3333, 0.1667, 0.0699], ["N", 0.5, 0.5, 0.0699], ["N", 0.6667, 0.8333, 0.0699], ["N", 0.5, 0.0, 0.0699], ["N", 0.6667, 0.3333, 0.0699], ["N", 0.8333, 0.6667, 0.0699], ["N", 0.8333, 0.1667, 0.0699], ["Ga", 0.0, 0.5, 0.1122], ["Ga", 0.1667, 0.8333, 0.1122], ["Ga", 0.0, 0.0, 0.1122], ["Ga", 0.1667, 0.3333, 0.1122], ["Ga", 0.3333, 0.6667, 0.1122], ["Ga", 0.3333, 0.1667, 0.1122], ["Ga", 0.5, 0.5, 0.1122], ["Ga", 0.6667, 0.8333, 0.1122], ["Ga", 0.5, 0.0, 0.1122], ["Ga", 0.6667, 0.3333, 0.1122], ["Ga", 0.8333, 0.6667, 0.1122], ["Ga", 0.8333, 0.1667, 0.1122], ["N", 0.1667, 0.6667, 0.126], ["N", 0.3333, 1.0, 0.126], ["N", 0.1667, 0.1667, 0.126], ["N", 0.3333, 0.5, 0.126], ["N", 0.5, 0.8333, 0.126], ["N", 0.5, 0.3333, 0.126], ["N", 0.6667, 0.6667, 0.126], ["N", 0.8333, 1.0, 0.126], ["N", 0.6667, 0.1667, 0.126], ["N", 0.8333, 0.5, 0.126], ["N", 0.0, 0.8333, 0.126], ["N", 1.0, 0.3333, 0.126], ["Ga", 0.1667, 0.6667, 0.1682], ["Ga", 0.3333, 1.0, 0.1682], ["Ga", 0.1667, 0.1667, 0.1682], ["Ga", 0.3333, 0.5, 0.1682], ["Ga", 0.5, 0.8333, 0.1682], ["Ga", 0.5, 0.3333, 0.1682], ["Ga", 0.6667, 0.6667, 0.1682], ["Ga", 0.8333, 1.0, 0.1682], ["Ga", 0.6667, 0.1667, 0.1682], ["Ga", 0.8333, 0.5, 0.1682], ["Ga", 0.0, 0.8333, 0.1682], ["Ga", 1.0, 0.3333, 0.1682], ["N", 0.0, 0.5, 0.1821], ["N", 0.1667, 0.8333, 0.1821], ["N", 0.0, 0.0, 0.1821], ["N", 0.1667, 0.3333, 0.1821], ["N", 0.3333, 0.6667, 0.1821], ["N", 0.3333, 0.1667, 0.1821], ["N", 0.5, 0.5, 0.1821], ["N", 0.6667, 0.8333, 0.1821], ["N", 0.5, 0.0, 0.1821], ["N", 0.6667, 0.3333, 0.1821], ["N", 0.8333, 0.6667, 0.1821], ["N", 0.8333, 0.1667, 0.1821], ["Ga", 0.0, 0.5, 0.2243], ["Ga", 0.1667, 0.8333, 0.2243], ["Ga", 0.0, 0.0, 0.2243], ["Ga", 0.1667, 0.3333, 0.2243], ["Ga", 0.3333, 0.6667, 0.2243], ["Ga", 0.3333, 0.1667, 0.2243], ["Ga", 0.5, 0.5, 0.2243], ["Ga", 0.6667, 0.8333, 0.2243], ["Ga", 0.5, 0.0, 0.2243], ["Ga", 0.6667, 0.3333, 0.2243], ["Ga", 0.8333, 0.6667, 0.2243], ["Ga", 0.8333, 0.1667, 0.2243], ["N", 0.1667, 0.6667, 0.2381], ["N", 0.3333, 1.0, 0.2381], ["N", 0.1667, 0.1667, 0.2381], ["N", 0.3333, 0.5, 0.2381], ["N", 0.5, 0.8333, 0.2381], ["N", 0.5, 0.3333, 0.2381], ["N", 0.6667, 0.6667, 0.2381], ["N", 0.8333, 1.0, 0.2381], ["N", 0.6667, 0.1667, 0.2381], ["N", 0.8333, 0.5, 0.2381], ["N", 0.0, 0.8333, 0.2381], ["N", 1.0, 0.3333, 0.2381], ["H", 0.3333, 1.0, 0.2602], ["H", 0.1667, 0.1667, 0.2602], ["H", 0.3333, 0.5, 0.2602], ["H", 0.5, 0.8333, 0.2602], ["H", 0.6667, 0.6667, 0.2602], ["H", 0.6667, 0.1667, 0.2602], ["H", 0.8333, 0.5, 0.2602], ["H", 0.0, 0.8333, 0.2602], ["H", 1.0, 0.3333, 0.2602], ["O", 0.8272, 0.0958, 0.8481], ["O", 0.5233, 0.4916, 0.9598], ["O", 0.7581, 0.2973, 0.7672], ["O", 0.3462, 0.2849, 0.8692], ["O", 0.9535, 0.5221, 0.7493], ["O", 0.2463, 0.3866, 0.6508], ["O", 0.6795, 0.8178, 0.8649], ["Al", 0.6353, 0.6679, 0.6601], ["Al", 0.8296, 0.9824, 0.8732], ["O", 0.5688, 0.867, 0.816], ["Al", 0.1615, 0.6853, 0.9405], ["O", 0.51, 0.033, 0.9597], ["Al", 0.0121, 0.9498, 0.8267], ["O", 0.2179, 0.8373, 0.8658], ["O", 0.3292, 0.658, 0.837], ["O", 0.9849, 0.9688, 0.6452], ["Al", 0.4333, 0.3369, 0.7755], ["O", 0.3555, 0.9058, 0.8101], ["O", 0.4013, 0.0842, 0.8563], ["Al", 0.3468, 0.01, 0.9478], ["Al", 0.2487, 0.693, 0.8688], ["Al", 0.7181, 0.8845, 0.7963], ["Al", 0.3892, 0.3587, 0.6584], ["Al", 0.932, 0.9782, 0.7621], ["O", 0.7055, 0.8346, 0.6443], ["Er", 0.4915, 0.143, 0.6719], ["O", 0.025, 0.6987, 0.9216], ["Al", 0.8539, 0.6654, 0.711], ["O", 0.8564, 0.0229, 0.6959], ["O", 0.1515, 0.1581, 0.7084], ["O", 0.8637, 0.1468, 0.6428], ["O", 0.8914, 0.5413, 0.6948], ["O", 0.4796, 0.6386, 0.6781], ["O", 0.1373, 0.8054, 0.6462], ["Al", 0.3193, 0.4257, 0.8756], ["Al", 0.848, 0.0054, 0.9456], ["Al", 0.8802, 0.5584, 0.939], ["Al", 0.03, 0.3849, 0.8432], ["Al", 0.8057, 0.4455, 0.8755], ["O", 0.6452, 0.1622, 0.821], ["O", 0.6344, 0.3727, 0.8614], ["O", 0.2172, 0.8452, 0.9625], ["Er", 0.7354, 0.1243, 0.7379], ["O", 0.3972, 0.2163, 0.747], ["O", 0.7305, 0.0548, 0.7846], ["Al", 0.3264, 0.5335, 0.7508], ["Al", 0.5094, 0.7608, 0.848], ["O", 0.1755, 0.3488, 0.8477], ["Al", 0.0507, 0.4934, 0.7766], ["O", 0.4852, 0.5749, 0.864], ["O", 0.2928, 0.6389, 0.9592], ["O", 0.3084, 0.4639, 0.7109], ["O", 0.4472, 0.3626, 0.6947], ["Al", 0.6694, 0.6661, 0.9436], ["Al", 0.0258, 0.4768, 0.7187], ["Al", 0.791, 0.4795, 0.767], ["O", 0.3051, 0.3654, 0.7598], ["O", 0.9462, 0.1317, 0.7487], ["O", 0.9657, 0.9504, 0.8631], ["O", 0.6706, 0.6976, 0.8024], ["Al", 0.4773, 0.2426, 0.8771], ["O", 0.6612, 0.3365, 0.9624], ["O", 0.615, 0.4523, 0.7764], ["O", 0.3568, 0.1994, 0.6444], ["Al", 0.6729, 0.6643, 0.764], ["O", 0.5859, 0.1539, 0.7122], ["Al", 0.2668, 0.2535, 0.8347], ["O", 0.4946, 0.9981, 0.6451], ["O", 0.8031, 0.6347, 0.9611], ["O", 0.8742, 0.6104, 0.858], ["Al", 0.1415, 0.6533, 0.6587], ["O", 0.9866, 0.5167, 0.6428], ["Al", 0.5119, 0.5496, 0.7068], ["O", 0.5296, 0.6774, 0.9221], ["O", 0.1235, 0.6394, 0.7992], ["Al", 0.994, 0.1714, 0.7125], ["Al", 0.133, 0.983, 0.7164], ["Al", 0.3077, 0.7227, 0.8032], ["O", 0.0039, 0.0304, 0.96], ["O", 0.7486, 0.8508, 0.7584], ["O", 0.2385, 0.6582, 0.9079], ["O", 0.1441, 0.4784, 0.7479], ["O", 0.8269, 0.0183, 0.9093], ["O", 0.7994, 0.632, 0.7466], ["Al", 0.7169, 0.161, 0.8554], ["Al", 0.3076, 0.2941, 0.7242], ["O", 0.0073, 0.5411, 0.961], ["Al", 0.5408, 0.0027, 0.7985], ["O", 0.5377, 0.5044, 0.6411], ["O", 0.9426, 0.2992, 0.709], ["O", 0.6077, 0.1086, 0.886], ["O", 0.3567, 0.1698, 0.9623], ["Al", 0.4171, 0.9699, 0.8822], ["O", 0.3025, 0.0117, 0.7088], ["O", 0.08, 0.5605, 0.8531], ["O", 0.5207, 0.5946, 0.7425], ["O", 0.1908, 0.0786, 0.8248], ["O", 0.7503, 0.6735, 0.9085], ["O", 0.5042, 0.0249, 0.762], ["O", 0.285, 0.6467, 0.6444], ["O", 0.8617, 0.3328, 0.8606], ["O", 0.5158, 0.2713, 0.9141], ["Al", 0.6164, 0.6811, 0.8899], ["O", 0.8137, 0.4239, 0.913], ["O", 0.9086, 0.9651, 0.8011], ["O", 0.7184, 0.8331, 0.9613], ["O", 0.8123, 0.1367, 0.9602], ["O", 0.6822, 0.3441, 0.6469], ["O", 0.0612, 0.8208, 0.8262], ["O", 0.9974, 0.8292, 0.696], ["Al", 0.2584, 0.9536, 0.834], ["Er", 0.0048, 0.7942, 0.8841], ["Al", 0.8312, 0.4938, 0.6594], ["Al", 0.5051, 0.3274, 0.9478], ["Al", 0.9945, 0.8244, 0.6581], ["Al", 0.9976, 0.6344, 0.8261], ["O", 0.8456, 0.5325, 0.8041], ["O", 0.1601, 0.5824, 0.6914], ["Al", 0.2913, 0.5416, 0.676], ["Al", 0.7961, 0.2278, 0.7977], ["O", 0.6952, 0.6355, 0.6934], ["O", 0.9755, 0.354, 0.8053], ["Er", 0.6862, 0.1954, 0.9298], ["O", 0.8407, 0.6625, 0.6453], ["O", 0.2792, 0.4384, 0.9101], ["O", 0.4124, 0.344, 0.8127], ["O", 0.0598, 0.9464, 0.75], ["Al", 0.3464, 0.6002, 0.9256], ["Al", 0.8446, 0.0005, 0.6594], ["O", 0.3322, 0.9821, 0.9122], ["Al", 0.4387, 0.0886, 0.7357], ["O", 0.3687, 0.6678, 0.7753], ["O", 0.4421, 0.8279, 0.8749], ["Er", 0.6462, 0.5099, 0.8244]]}, "structure_after_r2scan": {"lattice_angstrom": [[9.567, 5.524, 0.0], [-9.567, 5.524, 0.0], [0.0, 0.0, 46.313]], "sites_fractional": [["Ga", 0.9964, 0.4986, 0.6034], ["Ga", 0.1666, 0.8323, 0.6052], ["Ga", 0.9982, 0.0006, 0.6049], ["Ga", 0.1729, 0.3405, 0.6103], ["Ga", 0.3299, 0.6654, 0.6064], ["Ga", 0.3334, 0.1666, 0.6054], ["Ga", 0.5037, 0.4999, 0.602], ["Ga", 0.6688, 0.8357, 0.6042], ["Ga", 0.5007, 0.9993, 0.6077], ["Ga", 0.6635, 0.329, 0.6067], ["Ga", 0.8321, 0.6646, 0.6037], ["Ga", 0.8354, 0.1664, 0.6058], ["N", 0.1652, 0.6671, 0.5912], ["N", 0.3313, 0.999, 0.5924], ["N", 0.1659, 0.1707, 0.5938], ["N", 0.3345, 0.5013, 0.5922], ["N", 0.4984, 0.8308, 0.5928], ["N", 0.5005, 0.3305, 0.5908], ["N", 0.6691, 0.6691, 0.5907], ["N", 0.8337, 0.9986, 0.5903], ["N", 0.6678, 0.1662, 0.5923], ["N", 0.8283, 0.4967, 0.591], ["N", 0.0004, 0.8333, 0.5918], ["N", 0.0065, 0.336, 0.5931], ["Ga", 0.1668, 0.6672, 0.5494], ["Ga", 0.3334, 1.0, 0.5501], ["Ga", 0.1667, 0.1683, 0.5507], ["Ga", 0.3321, 0.4998, 0.5501], ["Ga", 0.4994, 0.8332, 0.5503], ["Ga", 0.5006, 0.3323, 0.5493], ["Ga", 0.6674, 0.6676, 0.5489], ["Ga", 0.8334, 0.0, 0.5492], ["Ga", 0.6668, 0.1666, 0.5504], ["Ga", 0.8319, 0.4988, 0.5493], ["Ga", 0.0005, 0.8336, 0.5496], ["Ga", 0.0017, 0.3331, 0.5505], ["N", 0.0, 0.5, 0.5359], ["N", 0.1667, 0.8333, 0.5359], ["N", 0.0, 0.0, 0.5359], ["N", 0.1667, 0.3333, 0.5359], ["N", 0.3333, 0.6667, 0.5359], ["N", 0.3333, 0.1667, 0.5359], ["N", 0.5, 0.5, 0.5359], ["N", 0.6667, 0.8333, 0.5359], ["N", 0.5, 0.0, 0.5359], ["N", 0.6667, 0.3333, 0.5359], ["N", 0.8333, 0.6667, 0.5359], ["N", 0.8333, 0.1667, 0.5359], ["Ga", 0.0, 0.5, 0.4937], ["Ga", 0.1667, 0.8333, 0.4937], ["Ga", 0.0, 0.0, 0.4937], ["Ga", 0.1667, 0.3333, 0.4937], ["Ga", 0.3333, 0.6667, 0.4937], ["Ga", 0.3333, 0.1667, 0.4937], ["Ga", 0.5, 0.5, 0.4937], ["Ga", 0.6667, 0.8333, 0.4937], ["Ga", 0.5, 0.0, 0.4937], ["Ga", 0.6667, 0.3333, 0.4937], ["Ga", 0.8333, 0.6667, 0.4937], ["Ga", 0.8333, 0.1667, 0.4937], ["N", 0.1667, 0.6667, 0.4798], ["N", 0.3333, 1.0, 0.4798], ["N", 0.1667, 0.1667, 0.4798], ["N", 0.3333, 0.5, 0.4798], ["N", 0.5, 0.8333, 0.4798], ["N", 0.5, 0.3333, 0.4798], ["N", 0.6667, 0.6667, 0.4798], ["N", 0.8333, 1.0, 0.4798], ["N", 0.6667, 0.1667, 0.4798], ["N", 0.8333, 0.5, 0.4798], ["N", 0.0, 0.8333, 0.4798], ["N", 1.0, 0.3333, 0.4798], ["Ga", 0.1667, 0.6667, 0.4376], ["Ga", 0.3333, 1.0, 0.4376], ["Ga", 0.1667, 0.1667, 0.4376], ["Ga", 0.3333, 0.5, 0.4376], ["Ga", 0.5, 0.8333, 0.4376], ["Ga", 0.5, 0.3333, 0.4376], ["Ga", 0.6667, 0.6667, 0.4376], ["Ga", 0.8333, 1.0, 0.4376], ["Ga", 0.6667, 0.1667, 0.4376], ["Ga", 0.8333, 0.5, 0.4376], ["Ga", 0.0, 0.8333, 0.4376], ["Ga", 1.0, 0.3333, 0.4376], ["N", 0.0, 0.5, 0.4238], ["N", 0.1667, 0.8333, 0.4238], ["N", 0.0, 0.0, 0.4238], ["N", 0.1667, 0.3333, 0.4238], ["N", 0.3333, 0.6667, 0.4238], ["N", 0.3333, 0.1667, 0.4238], ["N", 0.5, 0.5, 0.4238], ["N", 0.6667, 0.8333, 0.4238], ["N", 0.5, 0.0, 0.4238], ["N", 0.6667, 0.3333, 0.4238], ["N", 0.8333, 0.6667, 0.4238], ["N", 0.8333, 0.1667, 0.4238], ["Ga", 0.0, 0.5, 0.3815], ["Ga", 0.1667, 0.8333, 0.3815], ["Ga", 0.0, 0.0, 0.3815], ["Ga", 0.1667, 0.3333, 0.3815], ["Ga", 0.3333, 0.6667, 0.3815], ["Ga", 0.3333, 0.1667, 0.3815], ["Ga", 0.5, 0.5, 0.3815], ["Ga", 0.6667, 0.8333, 0.3815], ["Ga", 0.5, 0.0, 0.3815], ["Ga", 0.6667, 0.3333, 0.3815], ["Ga", 0.8333, 0.6667, 0.3815], ["Ga", 0.8333, 0.1667, 0.3815], ["N", 0.1667, 0.6667, 0.3677], ["N", 0.3333, 1.0, 0.3677], ["N", 0.1667, 0.1667, 0.3677], ["N", 0.3333, 0.5, 0.3677], ["N", 0.5, 0.8333, 0.3677], ["N", 0.5, 0.3333, 0.3677], ["N", 0.6667, 0.6667, 0.3677], ["N", 0.8333, 1.0, 0.3677], ["N", 0.6667, 0.1667, 0.3677], ["N", 0.8333, 0.5, 0.3677], ["N", 0.0, 0.8333, 0.3677], ["N", 1.0, 0.3333, 0.3677], ["H", 0.3333, 1.0, 0.3457], ["H", 0.1667, 0.1667, 0.3457], ["H", 0.3333, 0.5, 0.3457], ["H", 0.5, 0.8333, 0.3457], ["H", 0.6667, 0.6667, 0.3457], ["H", 0.6667, 0.1667, 0.3457], ["H", 0.8333, 0.5, 0.3457], ["H", 0.0, 0.8333, 0.3457], ["H", 1.0, 0.3333, 0.3457], ["Ga", 0.0002, 0.5056, 0.9992], ["Ga", 0.1684, 0.8331, 0.0014], ["Ga", 0.998, 0.0004, 0.9981], ["Ga", 0.1654, 0.3317, 0.0054], ["Ga", 0.3288, 0.6668, 0.9979], ["Ga", 0.3338, 0.1659, 0.0024], ["Ga", 0.5023, 0.4986, 0.0004], ["Ga", 0.6706, 0.8344, 0.0002], ["Ga", 0.5039, 0.0046, 0.9988], ["Ga", 0.6672, 0.3332, 0.0015], ["Ga", 0.8307, 0.664, 0.9999], ["Ga", 0.8291, 0.1625, 0.999], ["N", 0.1668, 0.6659, 0.0147], ["N", 0.3352, 0.0004, 0.0149], ["N", 0.1662, 0.1659, 0.0143], ["N", 0.3341, 0.5008, 0.0127], ["N", 0.4993, 0.8326, 0.0118], ["N", 0.4995, 0.3337, 0.0151], ["N", 0.665, 0.6655, 0.0144], ["N", 0.8334, 0.001, 0.0147], ["N", 0.6683, 0.1674, 0.0146], ["N", 0.8337, 0.5, 0.0146], ["N", 0.9991, 0.8334, 0.0128], ["N", 0.9984, 0.3344, 0.0121], ["Ga", 0.1668, 0.6665, 0.0561], ["Ga", 0.3342, 0.9997, 0.0563], ["Ga", 0.1661, 0.1648, 0.0567], ["Ga", 0.3351, 0.5019, 0.056], ["Ga", 0.5001, 0.8337, 0.0549], ["Ga", 0.5004, 0.3337, 0.0566], ["Ga", 0.667, 0.667, 0.0561], ["Ga", 0.8333, 0.0001, 0.056], ["Ga", 0.6665, 0.1663, 0.056], ["Ga", 0.8334, 0.5003, 0.0561], ["Ga", 0.9996, 0.8334, 0.0553], ["Ga", 0.9976, 0.3334, 0.0559], ["N", 0.0, 0.5, 0.0699], ["N", 0.1667, 0.8333, 0.0699], ["N", 0.0, 0.0, 0.0699], ["N", 0.1667, 0.3333, 0.0699], ["N", 0.3333, 0.6667, 0.0699], ["N", 0.3333, 0.1667, 0.0699], ["N", 0.5, 0.5, 0.0699], ["N", 0.6667, 0.8333, 0.0699], ["N", 0.5, 0.0, 0.0699], ["N", 0.6667, 0.3333, 0.0699], ["N", 0.8333, 0.6667, 0.0699], ["N", 0.8333, 0.1667, 0.0699], ["Ga", 0.0, 0.5, 0.1122], ["Ga", 0.1667, 0.8333, 0.1122], ["Ga", 0.0, 0.0, 0.1122], ["Ga", 0.1667, 0.3333, 0.1122], ["Ga", 0.3333, 0.6667, 0.1122], ["Ga", 0.3333, 0.1667, 0.1122], ["Ga", 0.5, 0.5, 0.1122], ["Ga", 0.6667, 0.8333, 0.1122], ["Ga", 0.5, 0.0, 0.1122], ["Ga", 0.6667, 0.3333, 0.1122], ["Ga", 0.8333, 0.6667, 0.1122], ["Ga", 0.8333, 0.1667, 0.1122], ["N", 0.1667, 0.6667, 0.126], ["N", 0.3333, 1.0, 0.126], ["N", 0.1667, 0.1667, 0.126], ["N", 0.3333, 0.5, 0.126], ["N", 0.5, 0.8333, 0.126], ["N", 0.5, 0.3333, 0.126], ["N", 0.6667, 0.6667, 0.126], ["N", 0.8333, 1.0, 0.126], ["N", 0.6667, 0.1667, 0.126], ["N", 0.8333, 0.5, 0.126], ["N", 0.0, 0.8333, 0.126], ["N", 1.0, 0.3333, 0.126], ["Ga", 0.1667, 0.6667, 0.1682], ["Ga", 0.3333, 1.0, 0.1682], ["Ga", 0.1667, 0.1667, 0.1682], ["Ga", 0.3333, 0.5, 0.1682], ["Ga", 0.5, 0.8333, 0.1682], ["Ga", 0.5, 0.3333, 0.1682], ["Ga", 0.6667, 0.6667, 0.1682], ["Ga", 0.8333, 1.0, 0.1682], ["Ga", 0.6667, 0.1667, 0.1682], ["Ga", 0.8333, 0.5, 0.1682], ["Ga", 0.0, 0.8333, 0.1682], ["Ga", 1.0, 0.3333, 0.1682], ["N", 0.0, 0.5, 0.1821], ["N", 0.1667, 0.8333, 0.1821], ["N", 0.0, 0.0, 0.1821], ["N", 0.1667, 0.3333, 0.1821], ["N", 0.3333, 0.6667, 0.1821], ["N", 0.3333, 0.1667, 0.1821], ["N", 0.5, 0.5, 0.1821], ["N", 0.6667, 0.8333, 0.1821], ["N", 0.5, 0.0, 0.1821], ["N", 0.6667, 0.3333, 0.1821], ["N", 0.8333, 0.6667, 0.1821], ["N", 0.8333, 0.1667, 0.1821], ["Ga", 0.0, 0.5, 0.2243], ["Ga", 0.1667, 0.8333, 0.2243], ["Ga", 0.0, 0.0, 0.2243], ["Ga", 0.1667, 0.3333, 0.2243], ["Ga", 0.3333, 0.6667, 0.2243], ["Ga", 0.3333, 0.1667, 0.2243], ["Ga", 0.5, 0.5, 0.2243], ["Ga", 0.6667, 0.8333, 0.2243], ["Ga", 0.5, 0.0, 0.2243], ["Ga", 0.6667, 0.3333, 0.2243], ["Ga", 0.8333, 0.6667, 0.2243], ["Ga", 0.8333, 0.1667, 0.2243], ["N", 0.1667, 0.6667, 0.2381], ["N", 0.3333, 1.0, 0.2381], ["N", 0.1667, 0.1667, 0.2381], ["N", 0.3333, 0.5, 0.2381], ["N", 0.5, 0.8333, 0.2381], ["N", 0.5, 0.3333, 0.2381], ["N", 0.6667, 0.6667, 0.2381], ["N", 0.8333, 1.0, 0.2381], ["N", 0.6667, 0.1667, 0.2381], ["N", 0.8333, 0.5, 0.2381], ["N", 0.0, 0.8333, 0.2381], ["N", 1.0, 0.3333, 0.2381], ["H", 0.3333, 1.0, 0.2602], ["H", 0.1667, 0.1667, 0.2602], ["H", 0.3333, 0.5, 0.2602], ["H", 0.5, 0.8333, 0.2602], ["H", 0.6667, 0.6667, 0.2602], ["H", 0.6667, 0.1667, 0.2602], ["H", 0.8333, 0.5, 0.2602], ["H", 0.0, 0.8333, 0.2602], ["H", 1.0, 0.3333, 0.2602], ["O", 0.8136, 0.0872, 0.8487], ["O", 0.5163, 0.4888, 0.96], ["O", 0.7445, 0.2911, 0.7675], ["O", 0.3294, 0.2782, 0.8702], ["O", 0.9402, 0.5168, 0.7494], ["O", 0.2382, 0.382, 0.6508], ["O", 0.6647, 0.8084, 0.865], ["Al", 0.623, 0.6661, 0.661], ["Al", 0.8153, 0.9724, 0.8734], ["O", 0.5541, 0.8596, 0.8161], ["Al", 0.1528, 0.6882, 0.9398], ["O", 0.5037, 0.0341, 0.9599], ["Al", 0.9994, 0.9451, 0.8269], ["O", 0.2036, 0.8332, 0.8661], ["O", 0.314, 0.653, 0.8368], ["O", 0.9767, 0.964, 0.645], ["Al", 0.4193, 0.3299, 0.7764], ["O", 0.3418, 0.9012, 0.8104], ["O", 0.3904, 0.0801, 0.8571], ["Al", 0.3401, 0.0095, 0.9479], ["Al", 0.2356, 0.6898, 0.8687], ["Al", 0.7039, 0.8773, 0.7969], ["Al", 0.3815, 0.3556, 0.659], ["Al", 0.9167, 0.97, 0.7625], ["O", 0.6967, 0.8313, 0.6445], ["Er", 0.4842, 0.1425, 0.6728], ["O", 0.0151, 0.6994, 0.921], ["Al", 0.8421, 0.661, 0.7115], ["O", 0.8464, 0.0148, 0.6959], ["O", 0.1382, 0.1533, 0.7093], ["O", 0.8584, 0.1438, 0.6428], ["O", 0.8799, 0.538, 0.6949], ["O", 0.4671, 0.6345, 0.6787], ["O", 0.1286, 0.8009, 0.6464], ["Al", 0.301, 0.4176, 0.8773], ["Al", 0.8389, 0.0038, 0.9455], ["Al", 0.8715, 0.5585, 0.9382], ["Al", 0.0171, 0.3823, 0.8435], ["Al", 0.7902, 0.4395, 0.8755], ["O", 0.6325, 0.1554, 0.8216], ["O", 0.619, 0.37, 0.8617], ["O", 0.2088, 0.8458, 0.9627], ["Er", 0.7207, 0.12, 0.7391], ["O", 0.3846, 0.2106, 0.7476], ["O", 0.7166, 0.049, 0.7849], ["Al", 0.312, 0.5272, 0.7514], ["Al", 0.4941, 0.7524, 0.848], ["O", 0.1602, 0.3439, 0.8488], ["Al", 0.0371, 0.4876, 0.7769], ["O", 0.4644, 0.5677, 0.8655], ["O", 0.2847, 0.6405, 0.9594], ["O", 0.2959, 0.4573, 0.7112], ["O", 0.4373, 0.3585, 0.6953], ["Al", 0.6599, 0.6639, 0.9435], ["Al", 0.0121, 0.4686, 0.7193], ["Al", 0.7771, 0.4735, 0.7671], ["O", 0.2925, 0.3599, 0.7604], ["O", 0.9283, 0.1224, 0.749], ["O", 0.9515, 0.9408, 0.8635], ["O", 0.6559, 0.6896, 0.8032], ["Al", 0.4633, 0.2396, 0.8773], ["O", 0.6533, 0.3329, 0.9623], ["O", 0.601, 0.4467, 0.777], ["O", 0.3528, 0.1981, 0.6446], ["Al", 0.6583, 0.6563, 0.7648], ["O", 0.5746, 0.1484, 0.7126], ["Al", 0.2536, 0.2497, 0.8355], ["O", 0.488, 0.9999, 0.6457], ["O", 0.7955, 0.6338, 0.961], ["O", 0.8583, 0.6035, 0.8577], ["Al", 0.131, 0.648, 0.6594], ["O", 0.9773, 0.5128, 0.6429], ["Al", 0.5001, 0.5452, 0.7074], ["O", 0.5182, 0.6745, 0.9227], ["O", 0.1087, 0.6342, 0.7992], ["Al", 0.9782, 0.1638, 0.7132], ["Al", 0.1209, 0.9788, 0.717], ["Al", 0.293, 0.7182, 0.8032], ["O", 0.9952, 0.0323, 0.9606], ["O", 0.734, 0.8425, 0.7591], ["O", 0.2264, 0.6529, 0.9078], ["O", 0.1289, 0.4688, 0.7483], ["O", 0.8142, 0.009, 0.9095], ["O", 0.784, 0.6242, 0.7468], ["Al", 0.7057, 0.1543, 0.8558], ["Al", 0.2955, 0.289, 0.7249], ["O", 0.9999, 0.544, 0.9607], ["Al", 0.5271, 0.9958, 0.7988], ["O", 0.5291, 0.5033, 0.6415], ["O", 0.9263, 0.2912, 0.7095], ["O", 0.5998, 0.1037, 0.8869], ["O", 0.3498, 0.1686, 0.9626], ["Al", 0.41, 0.9672, 0.8826], ["O", 0.2908, 0.0091, 0.7087], ["O", 0.0658, 0.5577, 0.8533], ["O", 0.507, 0.5898, 0.7431], ["O", 0.1784, 0.0744, 0.8256], ["O", 0.7342, 0.6626, 0.9085], ["O", 0.4915, 0.0187, 0.7622], ["O", 0.2736, 0.6405, 0.6446], ["O", 0.8476, 0.3278, 0.8606], ["O", 0.5047, 0.2638, 0.9143], ["Al", 0.601, 0.6729, 0.8902], ["O", 0.8025, 0.4199, 0.913], ["O", 0.8949, 0.9585, 0.8015], ["O", 0.7105, 0.831, 0.9614], ["O", 0.8018, 0.1348, 0.9599], ["O", 0.6731, 0.3404, 0.6471], ["O", 0.0475, 0.8153, 0.8266], ["O", 0.9864, 0.8242, 0.6963], ["Al", 0.2463, 0.9501, 0.8346], ["Er", 0.9929, 0.7857, 0.8824], ["Al", 0.8217, 0.4903, 0.6597], ["Al", 0.4982, 0.3251, 0.9478], ["Al", 0.986, 0.8203, 0.6586], ["Al", 0.9832, 0.6288, 0.8258], ["O", 0.8305, 0.5258, 0.8042], ["O", 0.1472, 0.5745, 0.6918], ["Al", 0.2788, 0.5351, 0.6767], ["Al", 0.7824, 0.2219, 0.7981], ["O", 0.6839, 0.6324, 0.6937], ["O", 0.9616, 0.3492, 0.8056], ["Er", 0.6761, 0.1928, 0.9298], ["O", 0.8347, 0.6591, 0.6452], ["O", 0.2661, 0.4315, 0.9122], ["O", 0.401, 0.3389, 0.8137], ["O", 0.0441, 0.938, 0.7502], ["Al", 0.3348, 0.5974, 0.9259], ["Al", 0.8377, 0.9973, 0.6596], ["O", 0.3242, 0.9723, 0.9128], ["Al", 0.4266, 0.0833, 0.7359], ["O", 0.3529, 0.6635, 0.775], ["O", 0.4296, 0.8236, 0.8746], ["Er", 0.635, 0.5039, 0.8242]]}, "definitions": "The barrier for holes is the channel's valence edge less the insulator's, and that for electrons is the insulator's conduction edge less the channel's. By our own rule, the glass's valence edge passes over one filled level for every 20 anions, which in oxides usually puts it 0.2 to 0.7 eV under the highest, and with nitrogen can put it further. Its conduction edge passes over up to as many empty levels that are spread over fewer than ten atoms.", "run_times": ["r²SCAN and HSE06 on the channel's crystal in our DFT code (4 atoms): 11 s on 16 vCPUs (Intel Xeon).", "melt, quench and vibrations of the glass with PET-MAD, 6 runs (120 atoms): 1,157 to 2,822 s each on 4 vCPUs (AMD EPYC, Intel Xeon).", "r²SCAN relaxation of the glass in our DFT code, 6 runs (120 atoms): 134 to 721 s each on 16 vCPUs (AMD EPYC, Intel Xeon).", "levels of the glass in our DFT code, once with HSE06 and twice with dielectric-dependent PBE0, 6 runs (120 atoms): 161 to 387 s each on 16 vCPUs (AMD EPYC, Intel Xeon).", "melt and quench of the insulator on the channel with PET-MAD, 10 runs (302 atoms): 884 to 2,356 s each on 16 vCPUs (AMD EPYC, Intel Xeon).", "r²SCAN relaxation of the stack in our DFT code, 10 runs (392 atoms): 350 to 906 s each on 16 vCPUs (Intel Xeon)."]}